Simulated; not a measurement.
{"formula": "Co2InSnO6", "space_group": "R3", "property": "orbital make-up of the electronic states", "method": {"name": "r²SCAN+U (U = 2.3 eV on Co), with Löwdin's projections of the states", "program": "our DFT code", "known_error": "In our tests on eleven compounds of Cr to Ni, VASP's U, which acts on other orbitals than our DFT code's, gave the d states 1 to 9 points more of the valence edge, in one made the lowest empty state another band's, and moved the d states' centre up by up to 0.4 eV and the anion's p down by up to 0.6 in the five where those were compared, while another choice of orbitals often changes a share by 10 to 60% of itself."}, "notes": ["Our DFT code projects the states on free atoms' orbitals, made orthogonal by Löwdin's method, and our own script averages over energy, so counts and shares are approximate.", "A shell's centre is the mean energy of the middle 80% of its filled states, over all its element's atoms, and its marks are the means around their 10% and 90% points. Its count includes its share of the bonds, so a formally empty shell has one too.", "What a shell has below the lowest energy that is counted, as in the 2s bands of N, O and F, is left out, so its count can be short.", "Energies are from the valence-band top, and states are counted down to −12 eV, or −17 for In 5s and Sn 5s. A shell may have gaps between its marks, so its centre is a mean and needn't be a level. Weight in a distant band can pull a mark far out, and the centre too.", "The U lowers the filled states of the shell that it acts on and raises the empty ones, so these figures depend on its size.", "The shares of the highest filled and the lowest empty state are means over any states that are degenerate with them. Those within 0.3 eV can differ, since a flatter band nearby can outweigh that state.", "The rest of the states lies in shells that aren't named, such as most elements' outer s, or in no orbital, as between the atoms. At the lowest empty state it is so large that the named shells are a poor description. Most metals' empty p shells aren't projected on, so their neighbours' counts and shares take in part of that weight.", "These states are calculated without spin–orbit coupling, which would split In 5p and Sn 5p.", "The remaining notes are on the crystal's structure and ground state.", "In our tests on oxides, the gap in r²SCAN with a U missed measured ones by 0.5 eV on average, and was about as often too wide as too narrow.", "r²SCAN+U can choose the wrong magnetic order, or give one to a crystal that really has none."], "caution": "The crystal's structure or ground state is in some doubt; see the notes after the results.", "structure": {"cell": {"a": 5.193, "c": 14.027}, "sites": [["Co", "3a", 0, 0, 0], ["Co", "3a", 0, 0, 0.4822], ["In", "3a", 0, 0, 0.2063], ["Sn", "3a", 0, 0, 0.6926], ["O", "9b", 0.0038, 0.2955, 0.0868], ["O", "9b", 0.0077, 0.6273, 0.2619]], "relaxed_in": "r²SCAN+U (U = 2.3 eV on Co)", "starting_structure": "a calculated one from the Alexandria database"}, "values": {"filled_shells": {"Co 3d": {"electrons_per_atom": 7.1, "centre_eV": -2.36, "lower_mark_eV": -5.0, "upper_mark_eV": -0.4}, "In 5s": {"electrons_per_atom": 0.5, "centre_eV": -5.3, "lower_mark_eV": -7.1, "upper_mark_eV": -2.2}, "In 5p": {"electrons_per_atom": 0.7, "centre_eV": -3.91, "lower_mark_eV": -5.9, "upper_mark_eV": -1.5}, "Sn 5s": {"electrons_per_atom": 0.7, "centre_eV": -6.64, "lower_mark_eV": -7.5, "upper_mark_eV": -3.1}, "Sn 5p": {"electrons_per_atom": 0.9, "centre_eV": -4.37, "lower_mark_eV": -5.9, "upper_mark_eV": -1.9}, "O 2p": {"electrons_per_atom": 5.0, "centre_eV": -3.0, "lower_mark_eV": -5.7, "upper_mark_eV": -0.8}}, "shares_within_0.3_eV_of_the_valence_band_top_percent": {"Co 3d": 58, "O 2p": 40, "the rest": 2}, "shares_within_0.3_eV_of_the_conduction_band_bottom_percent": {"Co 3d": 62, "O 2p": 20, "In 5s": 2, "Sn 5s": 2, "Sn 5p": 1, "In 5p": 1, "the rest": 12}, "shares_of_the_highest_filled_state_percent": {"O 2p": 65, "Co 3d": 32, "the rest": 2}, "shares_of_the_lowest_empty_state_percent": {"In 5s": 22, "Sn 5s": 17, "O 2p": 14, "the rest": 46}, "other_spins_edge_below_the_valence_band_top_eV": 0.05, "other_spins_edge_above_the_conduction_band_bottom_eV": 0.08, "top_and_bottom_have_opposite_spins": false}, "ground_state": {"method": "r²SCAN+U", "program": "our DFT code", "energy_above_hull_meV_per_atom": 62, "magnetic_order": "ferromagnetic"}, "notes_on_the_results": {"notes": ["The remaining notes are on the crystal's structure and ground state.", "The electrons with a U may settle in several states, and this is the lowest that a search found in this cell."]}, "run_times": {"this_property": ["Our DFT code, r²SCAN+U single point with density of states (10 atoms, 6×6×6 k-mesh, 13×13×13 k-mesh for the density of states, spin-polarised): 40 s on 16 vCPUs (AMD EPYC)."]}}